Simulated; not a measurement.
{"title": "Ga(C₂H₅)₃(g) + H* → Ga(C₂H₅)₂* + C₂H₆(g), at a surface N atom on H-covered AlN(000-1)", "sort": "exchange with a surface group", "process": "epitaxy on AlN from the vapour, or its doping, pretreatment or contamination", "equation": "Ga(C₂H₅)₃(g) + H* → Ga(C₂H₅)₂* + C₂H₆(g)", "surface": "H-covered AlN(000-1): the face that ends in N. Three top atoms in four bear H. The site is a surface N atom. In the equation, * marks a group on the surface.", "molecules": ["triethylgallium"], "series": [{"series": "exchange with a surface group, as the reaction changes (crystal: AlN; face: (000-1); cover of the other sites: H; at a surface N atom, with one top atom in four uncovered)", "what_changes": "the reaction", "here": "Ga(C₂H₅)₃(g) + H* → Ga(C₂H₅)₂* + C₂H₆(g)"}, {"series": "exchange with a surface group, as the crystal changes (reaction: Ga(C₂H₅)₃(g) + H* → Ga(C₂H₅)₂* + C₂H₆(g); face: (000-1); cover of the other sites: H; at a surface N atom, with one top atom in four uncovered)", "what_changes": "the crystal", "here": "AlN"}, {"series": "exchange with a surface group, as the face changes (reaction: Ga(C₂H₅)₃(g) + H* → Ga(C₂H₅)₂* + C₂H₆(g); crystal: AlN; cover of the other sites: H)", "what_changes": "the face", "here": "(000-1), at a surface N atom, with one top atom in four uncovered"}], "method": {"slab": "The slab has 8 atomic layers, and was built at the bulk's r²SCAN+rVV10 lattice constants. Its lowest two layers are held, as is the underside's ending of H on three dangling bonds in four and NH₃ on the fourth. The top's reconstruction and cover were chosen, and weren't tested against others. For this record DFT relaxed all but the 45 held atoms of the slab's 126 (Al₄₈N₅₁H₂₇), in a periodic cell of 10.75 by 10.75 Å at 120° (1.00 nm²) that is 27.5 Å high.", "dft": "Plane-wave PAW DFT in our DFT code, with a cutoff of 510 eV (around which the plane waves fade out), a 2×2 mesh of k-points shifted from Γ by 0.5 and 0.5 of a step, Gaussian smearing of 0.02 eV and a dipole correction. Each gas is one molecule in a box, at the same cutoff. Structures were converged on r²SCAN+rVV10's own forces, to 0.03 eV/Å unless a doubt says otherwise, by our optimiser, in which a learned potential only chooses the next point. Each energy is then a single point with a search for lower electronic states, magnetic ones included. The values in HSE06-D3(BJ), rev-vdW-DF2, RPBE and ωB97M-V are such single points on r²SCAN+rVV10's structures, and not those methods' own minima or saddles. RPBE has no dispersion term, so can put a state that dispersion binds, as it does a large adsorbed molecule, far too high.", "search": "Paths were searched with the potential PET-MAD (PET-MAD-S 1.6, learned from r²SCAN without spin), with D3(BJ) added. From 1 choice of reacting atoms it relaxed 112 poses with the bonds half made, tried to climb from 16 of them to saddles, and drove the bonds from 10 other starts, and found 25 paths, repeats included. 3 of the lowest paths were then tried in DFT. The record gives one that runs downhill from the gas if there is one, and otherwise the lowest, preferring those without side reactions. Each saddle has a negative curvature in DFT, and was followed down on both sides. A lower path, or another reaction altogether, may exist. Any barrier between the gas and the path's start wasn't searched for in DFT.", "zero_point_terms": "They are harmonic, from the vibrations of 19 atoms at and around the reacting bonds, with all the others held. Each is for r²SCAN+rVV10's own states, and needn't suit a method whose value is between others. None is given for a value whose free molecule isn't wholly among those atoms.", "warnings": "The optimiser's points go through the program's interface for dynamics, which can warn of a trajectory's energy whenever the search jumps to an unrelated structure. A real change of electronic state at a given structure shows against its single point, and is then listed as a doubt."}, "known_errors": ["This sort of step hasn't been checked against measurements. Where 17 of our saddles' energies from the gas were set against experiments, mostly for small molecules on silicon and metals, r²SCAN+rVV10 was off by 0.38 eV on average (70% of their mean size), and too low in 16. On the same structures the error was 0.30 eV (55%) in rev-vdW-DF2, 0.28 eV (51%) in RPBE.", "In 94 random steps of this kind, a second search with two to four times the tries found a path more than 0.1 eV lower, or one with no barrier, in 6, where barriers averaged 1.0 eV. Six slower ones hadn't ended, and neither search can find a mechanism that wasn't among its routes.", "On our structures, mostly of non-metals, VASP's single points repeated 133 of r²SCAN+rVV10's barriers to 0.008 eV on average (1% of their mean size), and 159 reaction energies to 0.012 eV (1%). A finer k-mesh moved such values by under 0.01 eV on average (under 1%), and by 0.17 eV at most.", "Energies are electronic ones, extrapolated to no smearing, with no zero-point, thermal or entropy terms and no spin–orbit coupling. They hold for this slab and coverage, and the slab's size wasn't varied for this case."], "reacting_bonds": {"site_and_mechanism": "the molecule's C atom bonds to the surface group's H atom, and the rest of the molecule stays on the surface", "bonds_to_form": ["C128–H125"], "bonds_to_break": ["Ga127–C128", "N5–H125"], "pairs_that_the_search_drew_together": ["Ga127–N5"]}, "outcome": "One saddle was found on the path.", "values": [{"quantity": "barrier", "definition": "The energy of the saddle less that of the path's start.", "eV": {"r²SCAN+rVV10": 1.23, "HSE06-D3(BJ)": 1.29, "rev-vdW-DF2": 1.13, "RPBE": 1.14, "ωB97M-V": 1.42}, "agreement": "The slab's 4 methods with dispersion span 0.29 eV, or 24% of r²SCAN+rVV10's value.", "zero_point_term_to_add_eV": {"r²SCAN+rVV10": -0.12}}, {"quantity": "saddle's energy from the gas", "definition": "The energy of the saddle less that of the reactants apart. It's negative where the saddle lies below the gas's level.", "eV": {"r²SCAN+rVV10": -0.59, "HSE06-D3(BJ)": -0.75, "rev-vdW-DF2": -0.43, "RPBE": 1.09, "ωB97M-V": -0.49}, "agreement": "The slab's 4 methods with dispersion agree on the sign, and span 0.32 eV, or 54% of r²SCAN+rVV10's value. RPBE, without dispersion, has the opposite sign to r²SCAN+rVV10."}, {"quantity": "reverse barrier", "definition": "The energy of the saddle less that of the path's end.", "eV": {"r²SCAN+rVV10": 0.88, "HSE06-D3(BJ)": 0.96, "rev-vdW-DF2": 0.9, "RPBE": 1.2, "ωB97M-V": 1.05}, "agreement": "The slab's 4 methods with dispersion span 0.17 eV, or 19% of r²SCAN+rVV10's value.", "zero_point_term_to_add_eV": {"r²SCAN+rVV10": -0.11}}, {"quantity": "adsorption energy", "definition": "The energy of the path's start less that of the reactants apart. It's negative where the gas binds, before it reacts. Only places near the reacting sites were searched.", "eV": {"r²SCAN+rVV10": -1.82, "HSE06-D3(BJ)": -2.04, "rev-vdW-DF2": -1.57, "RPBE": -0.05, "ωB97M-V": -1.9}, "agreement": "The slab's 4 methods with dispersion agree on the sign, and span 0.47 eV, or 26% of r²SCAN+rVV10's value. RPBE, without dispersion, has the same sign as r²SCAN+rVV10."}, {"quantity": "reaction energy", "definition": "The energy of the products apart less that of the reactants apart. It's negative where the step releases energy. The surface after was relaxed from this path's end, and may not be in its lowest form.", "eV": {"r²SCAN+rVV10": -1.17, "HSE06-D3(BJ)": -1.35, "rev-vdW-DF2": -1.05, "RPBE": -0.28, "ωB97M-V": -1.19}, "agreement": "The slab's 4 methods with dispersion agree on the sign, and span 0.30 eV, or 26% of r²SCAN+rVV10's value. RPBE, without dispersion, has the same sign as r²SCAN+rVV10."}, {"quantity": "reaction energy before anything leaves", "definition": "The energy of the path's end less that of the reactants apart.", "eV": {"r²SCAN+rVV10": -1.46, "HSE06-D3(BJ)": -1.71, "rev-vdW-DF2": -1.33, "RPBE": -0.11, "ωB97M-V": -1.54}, "agreement": "The slab's 4 methods with dispersion agree on the sign, and span 0.38 eV, or 26% of r²SCAN+rVV10's value. RPBE, without dispersion, has the same sign as r²SCAN+rVV10."}, {"quantity": "desorption energy of what leaves", "definition": "The energy of the products apart less that of the path's end. It includes the surface's relaxation afterwards, and no barrier to it was searched for.", "eV": {"r²SCAN+rVV10": 0.3, "HSE06-D3(BJ)": 0.37, "rev-vdW-DF2": 0.28, "RPBE": -0.17, "ωB97M-V": 0.34}, "agreement": "The slab's 4 methods with dispersion agree on the sign, and span 0.09 eV, or 30% of r²SCAN+rVV10's value. RPBE, without dispersion, has the opposite sign to r²SCAN+rVV10.", "zero_point_term_to_add_eV": {"r²SCAN+rVV10": -0.02}}], "rate_constants": {"about": "log₁₀ of rates in s⁻¹ over one saddle at one site, by harmonic transition-state theory. Each takes its method's energies, and r²SCAN+rVV10's quantum vibrations of the atoms that the zero-point terms cover, with those under 50 cm⁻¹ raised to that. The spread is that of the methods with dispersion. It isn't the whole error, since tunnelling, other paths, anharmonic motion and the other atoms' entropy are left out. None is given where a barrier is too low for the theory, or from a molecule that the method binds by under 3kT. They haven't been checked against measurements, and aren't rates of growth or etching.", "tables": [{"of": "From the path's start over the saddle. The molecule can desorb instead, so this doesn't rank gases by how readily they react.", "rates": [{"celsius": 1100, "log10_per_second": {"r²SCAN+rVV10": 9.0, "HSE06-D3(BJ)": 8.8, "rev-vdW-DF2": 9.4, "RPBE": null, "ωB97M-V": 8.3}, "spread_in_decades": 1.1}, {"celsius": 1350, "log10_per_second": {"r²SCAN+rVV10": 9.7, "HSE06-D3(BJ)": 9.5, "rev-vdW-DF2": 10.0, "RPBE": null, "ωB97M-V": 9.1}, "spread_in_decades": 0.9}, {"celsius": 1600, "log10_per_second": {"r²SCAN+rVV10": 10.2, "HSE06-D3(BJ)": 10.0, "rev-vdW-DF2": 10.4, "RPBE": null, "ωB97M-V": 9.7}, "spread_in_decades": 0.7}]}]}, "states": {"about": "All of these are r²SCAN+rVV10's, unless a key names another method. An atom's number is its place in the cell, and a bonded neighbour is any atom within about 1.3 times the sum of the covalent radii, which at a saddle can be a mere contact. Energies count from the surface before the step, with any arriving gas far away. An imaginary wavenumber is from DFT's curvature along a direction that the optimiser's model gave, so its size is a lower limit. Stiff vibrations are the harmonic ones above 1300 cm⁻¹, of the atoms around the reacting bonds alone. A slab's gap and edges are those of the whole thin slab at its k-points, surface states and underside included, so they aren't the material's own. Those points omit Γ, so they can overstate even the slab's gap, and serve only to compare states. Where a molecule has no bound empty level, its LUMO is a state of its box. The dipole is the whole cell's, and is positive where its positive end is on top.", "in_order": [{"state": "the surface before the step", "is": "a minimum", "lengths_Å": {"N5–H125": 1.02}, "stiff_vibrations_per_cm": [3429], "bonded_neighbours_Å": {"N5": "H125 1.02, Al18 1.89, Al19 1.91, Al15 1.91", "H125": "N5 1.02"}, "bader_charges_e": {"N5": -2.03, "H125": 0.34}, "gap_eV": {"r²SCAN+rVV10": 3.64, "HSE06-D3(BJ)": 4.09}, "band_edges_from_the_vacuum_eV": {"r²SCAN+rVV10": {"highest_filled": -4.29, "lowest_empty": -0.66}, "HSE06-D3(BJ)": {"highest_filled": -4.77, "lowest_empty": -0.68}}, "dipole_e_Å": 1.01}, {"state": "the arriving gas", "is": "a molecule of GaC₆H₁₅", "lengths_Å": {"Ga127–C128": 1.97}, "bonded_neighbours_Å": {"Ga127": "C135 1.97, C128 1.97, C142 1.97", "C128": "H133 1.09, H134 1.10, C129 1.53, Ga127 1.97"}, "bader_charges_e": {"Ga127": 1.27, "C128": -0.36}, "homo_lumo_gap_eV": {"r²SCAN+rVV10": 4.66, "HSE06-D3(BJ)": 5.38}}, {"state": "the path's start", "is": "a minimum", "energy_eV": -1.82, "lengths_Å": {"C128–H125": 2.35, "Ga127–C128": 2.03, "N5–H125": 1.02, "Ga127–N5": 3.8}, "bonded_neighbours_Å": {"N5": "H125 1.02, Al18 1.88, Al19 1.89, Al15 1.90", "H125": "N5 1.02", "Ga127": "C142 2.02, C135 2.03, C128 2.03, N10 2.08", "C128": "H133 1.10, H134 1.10, C129 1.53, Ga127 2.03"}, "bader_charges_e": {"N5": -2.07, "H125": 0.38, "Ga127": 1.33, "C128": -0.34, "sum over the atoms from the gas": -0.18}, "gap_eV": {"r²SCAN+rVV10": 4.21, "HSE06-D3(BJ)": 4.84}, "dipole_e_Å": 0.39, "other_bonds_since_the_reactants": "N10–Ga127 formed"}, {"state": "the saddle", "is": "a saddle", "energy_eV": -0.59, "lengths_Å": {"C128–H125": 1.33, "Ga127–C128": 2.36, "N5–H125": 1.45, "Ga127–N5": 3.46}, "angles_deg": {"Ga127–C128–H125": 74, "N5–H125–C128": 160}, "imaginary_wavenumber_per_cm": 1195, "bonded_neighbours_Å": {"N5": "Al19 1.83, Al18 1.84, Al15 1.87", "H125": "C128 1.33", "Ga127": "N10 1.96, C142 2.00, C135 2.00, C128 2.36", "C128": "H134 1.10, H133 1.10, H125 1.33, C129 1.53, Ga127 2.36"}, "bader_charges_e": {"N5": -2.3, "H125": 0.33, "Ga127": 1.38, "C128": -0.35}, "gap_eV": {"r²SCAN+rVV10": 3.81, "HSE06-D3(BJ)": 4.36}, "dipole_e_Å": 0.78, "other_bonds_since_the_reactants": "N10–Ga127 formed"}, {"state": "the path's end", "is": "a minimum", "energy_eV": -1.46, "lengths_Å": {"C128–H125": 1.09, "Ga127–C128": 4.26, "N5–H125": 3.03, "Ga127–N5": 2.14}, "bonded_neighbours_Å": {"N5": "Al18 1.87, Al19 1.87, Al15 1.93, Ga127 2.14", "H125": "C128 1.09", "Ga127": "C142 2.01, C135 2.01, N10 2.13, N5 2.14", "C128": "H133 1.09, H125 1.09, H134 1.09, C129 1.52"}, "bader_charges_e": {"N5": -2.31, "H125": -0.01, "Ga127": 1.39, "C128": 0.05}, "gap_eV": {"r²SCAN+rVV10": 3.77, "HSE06-D3(BJ)": 4.34}, "dipole_e_Å": 0.69, "other_bonds_since_the_reactants": "N10–Ga127 formed"}, {"state": "the surface after the step", "is": "a minimum", "lengths_Å": {"Ga127–N5": 2.12}, "stiff_vibrations_per_cm": [1460, 1470, 2979, 2997, 3029, 3048], "bonded_neighbours_Å": {"N5": "Al18 1.87, Al19 1.87, Al15 1.93, Ga127 2.12", "Ga127": "C142 2.01, C135 2.01, N5 2.12, N10 2.15"}, "bader_charges_e": {"N5": -2.31, "Ga127": 1.39}, "gap_eV": {"r²SCAN+rVV10": 3.78, "HSE06-D3(BJ)": 4.31}, "band_edges_from_the_vacuum_eV": {"r²SCAN+rVV10": {"highest_filled": -4.73, "lowest_empty": -0.94}, "HSE06-D3(BJ)": {"highest_filled": -5.25, "lowest_empty": -0.94}}, "dipole_e_Å": 0.73, "other_bonds_since_the_reactants": "N10–Ga127 formed"}, {"state": "the leaving gas", "is": "a molecule of C₂H₆", "lengths_Å": {"C128–H125": 1.09}, "bonded_neighbours_Å": {"H125": "C128 1.09", "C128": "H125 1.09, H133 1.09, H134 1.09, C129 1.52"}, "bader_charges_e": {"H125": -0.02, "C128": 0.06}, "homo_lumo_gap_eV": {"r²SCAN+rVV10": 8.37, "HSE06-D3(BJ)": 8.77}}]}, "structures": {"about": "Positions in Å of the reacting groups and the atoms that hold them, with the vacuum along +z. The slab is periodic in its plane, so two bonded atoms may be printed a cell apart. The minima and saddles are r²SCAN+rVV10's.", "the path's start": "N5 1.79 3.10 16.30; N10 1.79 6.21 16.43; Al15 0.93 1.49 15.76; Al18 3.59 3.10 15.73; Al19 0.92 4.69 15.77; H125 1.80 3.10 17.32; Ga127 1.75 6.19 18.51; C128 1.65 4.33 19.32; C129 2.95 3.55 19.51; H130 2.84 2.69 20.18; H131 3.35 3.15 18.57; H132 3.74 4.19 19.93; H133 1.26 4.58 20.32; H134 0.87 3.68 18.90; C135 0.16 7.15 19.33; C136 0.16 8.68 19.44; H137 -0.59 9.06 20.14; H138 1.13 9.04 19.79; H139 -0.03 9.17 18.48; H140 -0.82 6.79 18.97; H141 0.21 6.75 20.35; C142 3.40 7.08 19.27; C143 3.33 7.06 20.80; H144 4.20 7.53 21.27; H145 2.44 7.59 21.17; H146 3.26 6.04 21.18; H147 4.33 6.60 18.95; H148 3.47 8.13 18.94", "the saddle": "N5 1.79 3.14 16.33; N10 1.79 6.17 16.41; Al15 0.96 1.55 15.81; Al18 3.54 3.09 15.75; Al19 0.92 4.63 15.72; H125 1.74 3.66 17.68; Ga127 1.78 5.94 18.36; C128 1.63 3.68 19.01; C129 2.70 2.62 19.30; H130 2.63 2.22 20.31; H131 2.60 1.78 18.60; H132 3.71 3.04 19.18; H133 1.66 4.38 19.86; H134 0.62 3.25 19.07; C135 0.16 6.58 19.34; C136 0.20 8.07 19.68; H137 -0.66 8.39 20.28; H138 1.10 8.32 20.25; H139 0.22 8.71 18.79; H140 -0.77 6.34 18.81; H141 0.11 6.01 20.27; C142 3.46 6.49 19.30; C143 3.46 6.11 20.78; H144 4.31 6.55 21.32; H145 2.55 6.45 21.28; H146 3.53 5.03 20.92; H147 4.38 6.12 18.83; H148 3.51 7.58 19.21", "the path's end": "N5 1.81 3.23 16.44; N10 1.79 6.09 16.42; Al15 0.97 1.59 15.87; Al18 3.54 3.11 15.76; Al19 0.88 4.64 15.64; H125 1.57 1.59 18.98; Ga127 1.89 4.68 18.01; C128 1.42 0.82 19.74; C129 2.55 -0.20 19.70; H130 2.40 -0.99 20.45; H131 2.58 -0.66 18.71; H132 3.52 0.27 19.90; H133 1.35 1.31 20.71; H134 0.46 0.35 19.53; C135 0.24 4.57 19.16; C136 0.54 4.56 20.66; H137 -0.36 4.39 21.25; H138 1.25 3.77 20.92; H139 0.97 5.50 20.99; H140 -0.43 5.42 18.94; H141 -0.31 3.66 18.89; C142 3.49 4.89 19.20; C143 4.25 3.61 19.58; H144 4.95 3.78 20.40; H145 3.57 2.82 19.88; H146 4.85 3.22 18.75; H147 4.19 5.66 18.85; H148 3.05 5.31 20.11"}, "run_times": ["relaxations with the learned potential PET-MAD and D3(BJ) (126 atoms): 39 s on 8 vCPUs (AMD EPYC).", "search for the step's paths with the learned potential PET-MAD and D3(BJ) (148 atoms): 2,488 s on 16 vCPUs (Intel Xeon).", "r²SCAN+rVV10 relaxation in our DFT code, with the learned potential PET-MAD choosing the steps, 5 runs (126 to 148 atoms): 34 to 71 s each on 16 vCPUs (AMD EPYC).", "r²SCAN+rVV10 single point in our DFT code, with a search for lower electronic states, 8 runs (126 to 148 atoms): 57 to 86 s each on 16 vCPUs (AMD EPYC).", "r²SCAN+rVV10 relaxation of a molecule in our DFT code, with the learned potential PET-MAD choosing the steps, 2 runs (8 to 22 atoms): 31 to 70 s each on 8 vCPUs (AMD EPYC).", "r²SCAN+rVV10 single point of a molecule in our DFT code, with a search for lower electronic states, 2 runs (8 to 22 atoms): 27 to 33 s each on 8 vCPUs (AMD EPYC).", "r²SCAN+rVV10 search for saddles and their ends in our DFT code, with the learned potential PET-MAD choosing the steps (148 atoms): 595 s on 16 vCPUs (AMD EPYC).", "rev-vdW-DF2 single point of a molecule in our DFT code, with a search for lower electronic states, 2 runs (8 to 22 atoms): 21 s each on 8 vCPUs (AMD EPYC).", "RPBE single point of a molecule in our DFT code, with a search for lower electronic states, 2 runs (8 to 22 atoms): 12 to 14 s each on 8 vCPUs (AMD EPYC).", "HSE06-D3(BJ) single point of a molecule in our DFT code, with a search for lower electronic states (22 atoms): 16 s on one H200.", "ωB97M-V single point of a molecule in our DFT code, with a search for lower electronic states (22 atoms): 17 s on one H200.", "HSE06-D3(BJ) single point of a molecule in our DFT code, with a search for lower electronic states (8 atoms): 24 s on 8 vCPUs (AMD EPYC).", "ωB97M-V single point of a molecule in our DFT code, with a search for lower electronic states (8 atoms): 59 s on 8 vCPUs (AMD EPYC).", "rev-vdW-DF2 single point in our DFT code, with a search for lower electronic states (126 atoms): 37 s on 16 vCPUs (AMD EPYC).", "RPBE single point in our DFT code, with a search for lower electronic states (126 atoms): 44 s on 16 vCPUs (AMD EPYC).", "HSE06-D3(BJ) single point in our DFT code, with a search for lower electronic states (126 atoms): 21 s on one H200.", "ωB97M-V single point in our DFT code, with a search for lower electronic states (126 atoms): 36 s on one H200.", "rev-vdW-DF2 single points on 4 structures in our DFT code, with a search for lower electronic states (148 atoms): 251 s on 16 vCPUs (AMD EPYC).", "RPBE single points on 4 structures in our DFT code, with a search for lower electronic states (148 atoms): 137 s on 16 vCPUs (AMD EPYC).", "HSE06-D3(BJ) single points on 4 structures in our DFT code, with a search for lower electronic states (148 atoms): 62 s on one H200.", "ωB97M-V single points on 4 structures in our DFT code, with a search for lower electronic states (148 atoms): 171 s on one H200.", "r²SCAN+rVV10 force constants by finite differences in our DFT code, 5 runs (126 to 148 atoms): 232 to 909 s each on 16 vCPUs (AMD EPYC).", "r²SCAN+rVV10 force constants by finite differences in our DFT code, 2 runs (8 to 22 atoms): 168 to 732 s each on 8 vCPUs (AMD EPYC)."]}